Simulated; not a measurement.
{"formula": "Sc6Sn2As", "space_group": "P-62m", "property": "orbital make-up of the electronic states", "method": {"name": "r²SCAN, with Löwdin's projections of the states", "program": "our DFT code", "known_error": "In our tests on 61 crystals, our DFT code and VASP agreed within 0.05 eV on a centre and 1 point on a share nine times in ten, but another choice of orbitals often changes a share by 10 to 60% of itself, and typically moves a centre by 0.1 eV, or by 0.3 for an early metal's d and 0.7 for a metal's p."}, "notes": ["Our DFT code projects the states on free atoms' orbitals, made orthogonal by Löwdin's method, and our own script averages over energy, so counts and shares are approximate.", "A shell's centre is the mean energy of the middle 80% of its filled states, over all its element's atoms, and its marks are the means around their 10% and 90% points. Its count includes its share of the bonds, so a formally empty shell has one too.", "Energies are from the Fermi level, and states are counted down to −17 eV. A shell may have gaps between its marks, so its centre is a mean and needn't be a level. Weight in a distant band can pull a mark far out, and the centre too.", "Densities of states are of both spins, and are converged to about 5%, except beside narrow peaks and in dips. Those at the Fermi level are averaged over about 0.1 eV, so beside a steep edge they take in its tail.", "The rest of the states lies in shells that aren't named, such as most elements' outer s, or in no orbital, as between the atoms. Most metals' empty p shells aren't projected on, so their neighbours' counts and shares take in part of that weight.", "The d shell of Sc is wide enough to take in part of the neighbours' states, so its weight in the filled states and at the Fermi level can be too high.", "These states are calculated without spin–orbit coupling, which would split Sn 5p.", "The remaining notes are on the crystal's structure and ground state.", "r²SCAN can give a metal moments that are too large, or that the real one lacks, and can choose the wrong order."], "values": {"filled_shells": {"Sc 3d": {"electrons_per_atom": 1.9, "centre_eV": -1.49, "lower_mark_eV": -4.8, "upper_mark_eV": -0.2}, "Sn 5s": {"electrons_per_atom": 1.4, "centre_eV": -7.8, "lower_mark_eV": -8.5, "upper_mark_eV": -5.7}, "Sn 5p": {"electrons_per_atom": 3.4, "centre_eV": -2.43, "lower_mark_eV": -4.0, "upper_mark_eV": -1.2}, "As 4s": {"electrons_per_atom": 1.6, "centre_eV": -11.86, "lower_mark_eV": -12.1, "upper_mark_eV": -10.7}, "As 4p": {"electrons_per_atom": 4.1, "centre_eV": -3.91, "lower_mark_eV": -4.9, "upper_mark_eV": -2.6}}, "states_at_the_fermi_level_per_eV_per_atom": 0.87, "mean_states_per_eV_per_atom_in_ranges_from_the_fermi_level": {"−1.5 to 0 eV": 0.65, "−0.3 to 0 eV": 0.83, "0 to 0.3 eV": 0.77, "0 to 1.5 eV": 0.92}, "shares_at_the_fermi_level_percent": {"Sc 3d": 82, "Sn 5p": 4, "As 4p": 1, "the rest": 13}, "states_at_the_fermi_level_per_eV_per_atom_of_its_element": {"Sc 3d": 1.08, "Sn 5s": 0.004, "Sn 5p": 0.14, "As 4s": 0.019, "As 4p": 0.061}}, "structure": {"cell": {"a": 7.709, "c": 3.916}, "sites": [["Sc", "3f", 0.2498, 0, 0], ["Sc", "3g", 0.6011, 0, 0.5], ["Sn", "2c", "1/3", "2/3", 0], ["As", "1b", 0, 0, 0.5]], "relaxed_in": "r²SCAN", "starting_structure": "a calculated one from the Alexandria database"}, "ground_state": {"method": "r²SCAN", "program": "our DFT code", "energy_above_hull_meV_per_atom": 29, "magnetic_order": "ferromagnetic"}, "notes_on_the_results": {"notes": ["Within 1.5 eV of the Fermi level the density of states, per eV and atom and averaged over about 0.1 eV, is highest (1.13) at +0.55 eV. Within 1.5 eV of the Fermi level it is lowest (0.28) at −1.35 eV."]}, "run_times": {"this_property": ["Our DFT code, r²SCAN single point with density of states (9 atoms, 324 k-points, 1,700-point k-mesh for the density of states, spin-polarised): 49 s on 16 vCPUs (AMD EPYC)."]}}